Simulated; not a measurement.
{"formula": "SrHI", "space_group": "P4/nmm", "property": "spin–orbit splittings at the band edges", "method": {"name": "r²SCAN with spin–orbit coupling", "program": "dft", "known_error": "In our tests on 11 semiconductors with no atom heavier than tellurium, r²SCAN's split-off energies were typically 5% under the measured ones (in Carrier and Wei, arXiv:cond-mat/0403409), while its gaps are usually too narrow, and its spin splittings have had only one test against measurement (Sakano et al., arXiv:1205.3005)."}, "notes": ["The bands, and so the gap, were made self-consistent with spin–orbit coupling, with no atom moved.", "The crystal has an inversion, which with time reversal keeps every level twofold, so no band's spins are split.", "The remaining notes are on the crystal's structure and ground state.", "The gap in r²SCAN+rVV10 is typically 20 to 30% too narrow, by our tests.", "With spin–orbit coupling a gap in r²SCAN+rVV10 is usually too narrow, so it needn't be nearer the real one than the gap without."], "structure": {"origin_choice": 2, "cell": {"a": 4.303, "c": 8.381}, "sites": [["Sr", "2c", 0.25, 0.25, 0.1551], ["H", "2a", 0.75, 0.25, 0], ["I", "2c", 0.25, 0.25, 0.6678]], "relaxed_in": "r²SCAN+rVV10", "starting_structure": "a calculated one from the Materials Project"}, "values": {"r²SCAN_gap_without_the_coupling_eV": 3.71, "r²SCAN_gap_with_the_coupling_eV": 3.57, "valence_top_at": "Z", "conduction_bottom_at": "M", "valence_spin_splitting_meV": 0, "valence_spin_splitting_coefficient_α_eV_Å": 0, "conduction_spin_splitting_meV": 0, "conduction_spin_splitting_coefficient_α_eV_Å": 0}, "ground_state": {"method": "r²SCAN+rVV10", "program": "dft", "energy_above_hull_meV_per_atom": 0, "magnetic_order": "none"}, "notes_on_the_results": {"notes": ["Without the coupling, the valence edge at Z has three levels within 801 meV. With it, the second pair of levels there lies 608 meV lower than the first, and the third 1.25 eV lower. The closest fit to one threefold level has a split-off energy of 765 meV. That doesn't count as a value, since levels so far apart may be unrelated, and fit by chance.", "Without the coupling, the conduction edge isn't a threefold level that lies clear of the other bands, so it gets no split-off energy."]}, "run_times": {"this_property": ["r²SCAN single point, 2 runs (6 atoms): 5 s (216 k-points) and 7 s (64 k-points) on 4 vCPUs (AMD EPYC).", "r²SCAN single point with band energies, 2 runs (6 atoms, 64 k-points): 6 s (bands at 19 k-points) and 7 s (bands at 64 k-points) on 4 vCPUs (AMD EPYC).", "r²SCAN+SOC single point with band energies (6 atoms, 64 k-points, with a search for the band edges over many further k-points): 5 s on 16 vCPUs (AMD EPYC).", "Together these used 3.0 vCPU-minutes."]}}